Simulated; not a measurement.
{"formula": "Zn2Fe3RhO8", "space_group": "R-3m", "property": "altermagnetism and spin splitting", "method": {"name": "r²SCAN+U (U = 2.5 eV on Fe)", "program": "dft", "known_error": "Its classing of a given order agreed with a second analysis for all 137 antiferromagnets in our tests, so it is as sure as the calculated order and structure."}, "notes": ["The remaining notes are on the crystal's structure and ground state.", "In our tests on oxides, the gap in r²SCAN with a U missed measured ones by 0.5 eV on average, and was about as often too wide as too narrow.", "r²SCAN+U can choose the wrong magnetic order, or give one to a crystal that really has none."], "structure": {"cell": {"a": 5.986, "c": 14.63}, "sites": [["Zn", "6c", 0, 0, 0.373], ["Fe", "9d", 0.5, 0, 0.5], ["Rh", "3a", 0, 0, 0], ["O", "6c", 0, 0, 0.2395], ["O", "18h", 0.155, 0.845, 0.0874]], "relaxed_in": "r²SCAN+U (U = 2.5 eV on Fe)", "starting_structure": "a guess, made by putting other elements into another crystal's structure, and relaxing or resizing it with learned potentials"}, "values": {"is_altermagnet": false, "largest_spin_moment_within_a_sphere_μB": 4.01}, "ground_state": {"method": "r²SCAN+U", "program": "dft", "energy_above_hull_meV_per_atom": 0, "magnetic_order": "antiferromagnetic"}, "notes_on_the_results": {"notes": ["In the calculated order, spins are parallel out to 2.99 Å, and opposed in half of the Fe–Fe pairs at 5.18 Å and in half at 5.98 Å. The real crystal's pattern can be another.", "It isn't an altermagnet, since a translation takes one spin's atoms to the other's, which makes the two spins' bands the same at every k-point. None of the orders that were searched is one."]}}